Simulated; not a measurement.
{"fragment": "BC", "formula": "BC", "face": "IrAl(110)", "about": "Part of a survey of atoms and small clusters of C, B, Si and P, some with N or O, which a precursor or co-reactant might leave in the thermal atomic layer deposition of IrAl on itself. The slab was cut from the crystal at rev-vdW-DF2's lattice (a = 3.006 Å), and is 6.5 Å thick, with its lowest 50% of atoms held and Al and Ir outermost. In rev-vdW-DF2 it had the lowest surface energy, by only 1 to 3%, of 8 endings of 5 low-index faces that aren't polar, each in its smallest cell, at chemical potentials midway between those of the film's equilibria with its two neighbouring solids. In rev-vdW-DF2's tests of this slab with Cl, CO and an adatom, a finer k-mesh than the energies' moved an energy of adsorption by up to 0.04 eV (2.2%), a wider cell (where the site was the same) by 0.02 eV (1.0%), and more held layers by 0.08 eV (4.1%), where the percentages are of those energies' mean size.", "method": "Plane-wave PAW DFT. rev-vdW-DF2 made the structures and vibrations, from starts that learned potentials proposed, and r²SCAN+rVV10, optB88-vdW and RPBE are single points on those structures. optB88-vdW is close kin to rev-vdW-DF2, so their agreement shows little, and RPBE has no dispersion, so it binds large fragments too weakly. A star marks what is adsorbed. Each fragment is alone in its cell on a clean face, where a film that grows is crowded and rough. Energies are electronic, with no zero-point energy unless they say so. The slab is Al32Ir32, with its lowest 32 atoms held, in a cell of 1.02 nm² by 20 Å, with a dipole correction. Its k-mesh is 2×2 shifted for structures and 3×3 for energies, which are extrapolated from a Gaussian smearing of 0.2 eV. Each energy had a search for lower electronic states. rev-vdW-DF2's also tested for a magnet, and the other methods have spin only where it found one. Free molecules and solids were relaxed in rev-vdW-DF2 too, in cells and meshes of their own, and each method has one cutoff for them and the slab. Atoms count as bonded within 1.22 times the sum of their covalent radii plus 0.1 Å, and hollows of different stacking aren't told apart. Wavenumbers are with the slab held still, so by the reduced mass the stretch of a bond to one of its atoms is too low, by up to about half where that atom is much the lighter.", "search": "The learned potential PET-MAD relaxed 40 starts, which were made by docking it at random sites. It then tried 16 changes to the lowest. Another learned potential relaxed 48 more starts. DFT relaxed 2 of the proposed structures.", "known_errors": ["Against 9 binding energies of H, O and small molecules on Ru, Rh and Ir, derived from measurements, the mean absolute error was 0.33 eV (29% of the mean size) in rev-vdW-DF2, 0.49 (43%) in r²SCAN+rVV10, 0.33 (29%) in optB88-vdW and 0.29 (25%) in RPBE. In rev-vdW-DF2, all of them were too strong. RPBE's error is mostly that of NH₃ and two alkanes, which it binds too weakly or not at all. In rev-vdW-DF2, 7 differences between them of over 0.2 eV (0.61 on average) were 25% off, and 100% had the right sign. So rev-vdW-DF2 missed our pass mark (0.2 eV and 25%, with differences under 50% off and 85% right in sign). Trends between faces are barely tested. No measured case had a halogen, a precursor or a large ligand, or was on Mo or a compound.", "No measured case had B, Si, P, a bare cluster or a C–C scission, and the error in an energy of formation grows with each atom.", "A random 75 early fragments were searched again, about three times as hard and from another seed. In rev-vdW-DF2 that found a state over 0.1 eV lower (3% of a mean formation energy) in 6 of them, by at most 0.8 eV. The larger ones among them had had about 50 to 65 starts on PET-MAD, where later ones have 112."], "formation_energy_eV": {"reaction": "BH3(g) + CH4(g) → BC* + 3.5 H2(g)", "rev-vdW-DF2": 1.21, "r²SCAN+rVV10": 1.28, "optB88-vdW": 1.33, "RPBE": 1.81, "range": "0.60 eV, 43% of their mean size (0.12 eV without RPBE)", "signs": "agree"}, "in_rev-vdW-DF2": {"bonded": "B to 2 Al and 1 Ir; C to 2 Al and 1 Ir", "bonds_to_the_slab_Å": {"B1–Ir(s)": [2.0], "B1–Al(s)": [2.23, 2.23], "C2–Ir(s)": [1.96], "C2–Al(s)": [2.14, 2.14]}, "own_bonds_Å": {"B1–C2": 1.43}, "bader_charge_e": -1.28, "bader_charges_e": {"B1": 0.68, "C2": -1.96}, "work_function_eV": {"clean": 5.22, "with_it": 5.25}, "d_band_centre_of_the_bonded_atoms_when_clean_eV": -1.69, "largest_move_of_a_slab_atom_Å": 0.21, "wavenumbers_cm-1": "389 398 460 482 598 1276", "poses_and_their_eV_above_it_on_the_structures_mesh": [["B to 2 Al and 1 Ir; C to 2 Al and 1 Ir", 0.0], ["B to 1 Al and 2 Ir; C to 2 Al and 1 Ir", 0.37]], "structure_Å": "B1 0.00 0.00 1.19; C2 -1.17 0.82 1.07; Al(s) -1.61 -0.96 -0.02; Al(s) 0.37 1.84 -0.02; Ir(s) 1.21 -0.86 -0.15; Ir(s) -2.41 1.70 -0.17"}, "run_times": ["a search for a fragment's poses with the learned potential PET-MAD (66 atoms): 135 s on 16 vCPUs (Intel Xeon).", "relaxations with a learned potential, and not DFT (66 atoms): 2 s on one shared H100.", "rev-vdW-DF2 relaxation of a slab, 3 runs (64 to 66 atoms): 18 to 62 s each on 16 vCPUs (AMD EPYC, Intel Xeon).", "rev-vdW-DF2 single point on a slab, with a search for lower electronic states, 3 runs (64 to 66 atoms): 11 to 136 s each on 16 vCPUs (AMD EPYC).", "r²SCAN+rVV10 single point on a slab, with a search for lower electronic states, 2 runs (64 to 66 atoms): 68 to 194 s each on 16 vCPUs (AMD EPYC, Intel Xeon).", "optB88-vdW single point on a slab, with a search for lower electronic states, 2 runs (64 to 66 atoms): 19 to 64 s each on 16 vCPUs (AMD EPYC, Intel Xeon).", "RPBE single point on a slab, with a search for lower electronic states, 2 runs (64 to 66 atoms): 17 to 66 s each on 16 vCPUs (AMD EPYC, Intel Xeon).", "rev-vdW-DF2 force constants of an adsorbate by finite differences in the DFT code (66 atoms): 117 s on 16 vCPUs (AMD EPYC)."]}